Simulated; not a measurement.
{"formula": "LiCaGdS3", "space_group": "C2/m", "property": "magnetic ground state among collinear orders", "method": {"name": "r²SCAN", "program": "dft", "known_error": "On compounds whose moments are Gd's in our tests, it told rightly whether a magnet has a net moment or is an antiferromagnet in 74 of 88, and gave a net moment to 14 of the 68 antiferromagnets. Its competing phases and elements may have used any of our builds. Put on one zero, their energies agreed within 0.13 meV per atom in nine of ten, but about one magnetic run in fifty ended in another state."}, "notes": ["The moments are spins alone, and a site's is that within a sphere whose radius is about 0.4 of its atom's shortest bond.", "The gap in r²SCAN is typically 20 to 30% too narrow, by our tests."], "caution": "Some of these results are doubtful; see the notes after them.", "structure": {"cell": {"a": 16.925, "b": 3.893, "c": 8.114, "beta": 104.29}, "sites": [["Li", "4i", -0.0017, 0, 0.6998], ["Ca", "4i", 0.3701, 0, 0.9355], ["Gd", "4i", 0.3338, 0, 0.4044], ["S", "2a", 0, 0, 0], ["S", "2d", 0, 0.5, 0.5], ["S", "4i", 0.166, 0, 0.3505], ["S", "4i", 0.1761, 0, 0.8325]], "relaxed_in": "r²SCAN", "starting_structure": "a calculated one from the Open Quantum Materials Database"}, "values": {"magnetic_order": "antiferromagnetic", "kind_of_order_is_decided_in_this_method": true, "net_moment_μB_per_formula_unit": 0.0, "site_moments_μB": {"Gd": [6.95, -6.95]}, "list_of_orders": [{"order": "the ground state's order (spins opposed in none of the Gd–Gd pairs at 3.89 Å, all at 4.05 Å, all at 5.45 Å and all at 6.76 Å)", "energy_meV_per_magnetic_atom": -2.3}, {"order": "spins opposed in none of the Gd–Gd pairs at 3.89 Å, all at 4.05 Å, all at 5.45 Å and none at 6.76 Å", "energy_meV_per_magnetic_atom": -2.3}, {"order": "spins opposed in all of the Gd–Gd pairs at 3.89 Å, half at 4.05 Å, all at 5.45 Å and half at 6.76 Å", "energy_meV_per_magnetic_atom": -1.7}, {"order": "spins opposed in none of the Gd–Gd pairs at 3.89 Å, all at 4.05 Å, none at 5.45 Å and all at 6.76 Å", "energy_meV_per_magnetic_atom": -1.5}, {"order": "parallel spins", "energy_meV_per_magnetic_atom": 0}]}, "ground_state": {"method": "r²SCAN", "program": "dft", "energy_above_hull_meV_per_atom": 40}, "notes_on_the_results": {"notes": ["By their coarse meshes of k-points, the list's energies can be several meV off.", "Spins are parallel out to 3.89 Å, and opposed in all of the Gd–Gd pairs at 4.05 Å and in all at 5.45 Å. The spins form alternating (100) layers, 2.8 to 5.5 Å apart. The pairs that S bridges at over 140° are Gd–S–Gd at 5.45 Å (180°), all opposed.", "This is the lowest state found from ten collinear starts. The list's distances and energies, per Gd, are from rougher runs with fewer k-points, on the structure relaxed from parallel spins. With the full k-points, and relaxed only where that promised a gain, this state lies 2.3 meV per Gd below parallel spins. Relaxing this order promised next to no gain, so its structure is the one to which the parallel start relaxed. The list leaves out further states, from −1.4 up."]}}